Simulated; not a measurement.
{"formula": "Ca2AgZn2P3", "space_group": "P6_3/mmc", "property": "band gap", "method": {"name": "HSE06, without phonons or spin–orbit coupling, but for the values that name the coupling", "program": "dft", "known_error": "In our tests on 80 compounds of Cu or Ag, HSE06 missed the measured gap by 0.35 eV on average, and was usually too narrow."}, "notes": ["The change that spin–orbit coupling makes to the gap is from HSE06 made self-consistent with it."], "caution": "The crystal's structure or ground state is in some doubt; see the notes after the results.", "structure": {"cell": {"a": 4.161, "c": 21.27}, "sites": [["Ca", "4e", 0, 0, 0.1566], ["Ag", "2c", "1/3", "2/3", 0.25], ["Zn", "4f", "1/3", "2/3", 0.5426], ["P", "2d", "1/3", "2/3", 0.75], ["P", "4f", "1/3", "2/3", 0.0742]], "relaxed_in": "r²SCAN", "starting_structure": "a calculated one, made by putting other elements into a structure from the Materials Project or the Crystallography Open Database and relaxing it with the learned potential PET-OMat"}, "values": {"band_gap_eV": 0.31, "gap_type": "direct", "valence_top_at": "Γ", "conduction_bottom_at": "Γ", "least_direct_gap_eV": 0.31, "band_gap_with_spin_orbit_eV": 0.31, "least_direct_gap_with_spin_orbit_eV": 0.31}, "ground_state": {"method": "r²SCAN", "program": "dft", "energy_above_hull_meV_per_atom": 39, "band_gap_eV": 0.0, "magnetic_order": "none"}, "notes_on_the_results": {"notes": ["The remaining notes are on the crystal's structure and ground state.", "The ground state's bands, in r²SCAN, touch or overlap only slightly, and that functional can close a real gap."]}, "run_times": {"this_property": ["HSE06 single point with band energies, 7 runs (16 atoms): from 29 s (27 k-points, bands at 5 k-points) to 84 s (72 k-points, bands at 2 k-points) on 16 vCPUs (AMD EPYC), summing to 6.0 min.", "r²SCAN+SOC single point with band energies (16 atoms, 128 k-points, with a search for the band edges over many further k-points): 38 s on 16 vCPUs (AMD EPYC).", "HSE06+SOC single point with band energies, 2 runs (16 atoms, 72 k-points): 5.2 min (bands at 3 k-points) and 6.2 min (bands at 2 k-points) on 32 vCPUs (AMD EPYC).", "Together these used 7.8 vCPU-hours."]}}